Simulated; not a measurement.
{"formula": "InSb", "space_group": "P6_3mc", "property": "Bader charges", "method": {"name": "r²SCAN+rVV10, with Bader's analysis of the density", "program": "our DFT code", "known_error": "In our tests on over 100 crystals, our DFT code's and VASP's mean charges of an element differed by 0.01 e in the median, and by about 0.3 e at most, in perchlorates, where our DFT code's match a calculation with all the electrons."}, "notes": ["A Bader charge is not an oxidation state: in a salt it's usually smaller, and in an alloy it also counts how the atoms share the space.", "Our own script averages the atoms' charges, and gives any maximum of the density on a bond between two like atoms of a non-metal or metalloid to those atoms.", "The values leave out spin–orbit coupling.", "The remaining notes are on the crystal's structure and ground state.", "A real form can lie above another if it is made at high pressure or temperature. DFT can also misrank two forms, as r²SCAN puts rutile above anatase, and hcp Co above bcc.", "With spin–orbit coupling a gap in r²SCAN+rVV10 is usually too narrow, so it needn't be nearer the real one than the gap without."], "caution": "The crystal's structure or ground state is in some doubt; see the notes after the results.", "structure": {"cell": {"a": 4.598, "c": 7.575}, "sites": [["In", "2b", "1/3", "2/3", 0], ["Sb", "2b", "1/3", "2/3", 0.3738]], "relaxed_in": "r²SCAN+rVV10", "starting_structure": "a calculated one from the Materials Project"}, "values": {"mean_charges_e": {"In": 0.54, "Sb": -0.54}, "mean_basin_volumes_Å3": {"In": 27.5, "Sb": 41.8}}, "ground_state": {"method": "r²SCAN+rVV10", "program": "our DFT code", "energy_above_hull_meV_per_atom": 9, "magnetic_order": "none"}, "notes_on_the_results": {"notes": ["The remaining notes are on the crystal's structure and ground state.", "The crystal lies 9 meV per atom above another structure of this formula, a measured one (COD 1538815) in space group F-43m.", "In r²SCAN+rVV10, a gap as narrow as this crystal's is often half the real one, or less."]}, "run_times": {"this_property": ["Our DFT code, r²SCAN+rVV10 single point with Bader charges (4 atoms, 320 k-points): 11 s on 4 vCPUs (AMD EPYC)."]}}